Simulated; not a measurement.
{"formula": "Hf2TiS6", "space_group": "C2/m", "property": "point defect", "of": {"defect": "interstitial Hf"}, "method": {"name": "DD-RSH-CAM supercell at one k-point, with the atoms held where r²SCAN+rVV10 left them after a search in PBEsol, and corrected for its size", "program": "VASP 6.6.1, with our DFT code for the band gap and the permittivities, and pydefect 0.10.1 for the correction"}, "notes": ["Only its likeliest places were calculated, so a lower one may have been missed. Only the nearest neighbours are listed, so longer bonds may be left out.", "A shallow level's depth isn't the hybrid's own, since the model takes its mass and permittivity from the study in r²SCAN."], "caution": "Some of these results are doubtful; see the notes after them.", "structure": {"cell": {"a": 13.21, "b": 3.564, "c": 8.495, "beta": 105.65}, "sites": [["Hf", "4i", 0.3342, 0, 0.6719], ["Ti", "2a", 0, 0, 0], ["S", "4i", 0.0262, 0, 0.2949], ["S", "4i", 0.306, 0, 0.3623], ["S", "4i", 0.3689, 0, 0.9778]], "relaxed_in": "r²SCAN+rVV10", "starting_structure": "a calculated one from the Alexandria database"}, "values": {"host_band_gap_eV": 1.52, "stable_charges": [4, 3, 2, 1, 0], "further_charges_may_be_stable": true, "transition_levels": [{"charges": "+4/+3", "above_valence_band_eV": 1.44, "below_conduction_band_eV": 0.08, "kind": "shallow donor"}, {"charges": "+3/+2", "above_valence_band_eV": 1.47, "below_conduction_band_eV": 0.04, "kind": "shallow donor"}, {"charges": "+2/+1", "above_valence_band_eV": 1.5, "below_conduction_band_eV": 0.02, "kind": "shallow donor"}, {"charges": "+1/0", "above_valence_band_eV": 1.52, "below_conduction_band_eV": 0.0, "kind": "shallow donor"}]}, "ground_state": {"method": "r²SCAN+rVV10", "program": "our DFT code", "energy_above_hull_meV_per_atom": 14, "magnetic_order": "none"}, "notes_on_the_results": {"notes": ["Charges from +4 to +2 were calculated, in a supercell of 54 atoms whose images lie 10.7 Å apart. There, at one mean-value k-point, away from Γ, VASP relaxed nine defect structures with PBEsol, and then, with r²SCAN+rVV10, the best at each charge that the defect held. A relaxation stops, often at its first step in the second functional, once it is predicted to gain under 4 meV more in the first or 8 meV in the second, and that gain is counted. One that runs out of steps may have up to 50 meV left. The size correction (after Kumagai and Oba) uses a static permittivity of 6 to over 200 by axis.", "VASP then ran DD-RSH-CAM on two of the defect's structures and on the perfect cell, with the atoms held. Those are the states that were stable in r²SCAN or might become so, with any other spin that lay lowest in PBEsol but that neither of the two could hold, and the hybrid hasn't tested any other charge. The valence-band top is the perfect cell's highest level, moved by r²SCAN's step from its k-point to the true top, and the gap of 1.5 eV is DD-RSH-CAM's by our DFT code. These values leave out spin–orbit coupling, which hardly changes the ground state's gap. DD-RSH-CAM's share of exact exchange falls from 100% at short range to 11% at long range, which is the inverse of the crystal's electronic permittivity, and is half way between at 0.4 Å. Where a band edge is made of d levels whose shell isn't full, DD-RSH-CAM's gap can be far too wide: by 1 to 3 eV in the monoxides from MnO to NiO (Liu et al., 2020, J. Phys.: Condens. Matter 32, 015502). In our tests it is 0.7 eV too wide in TiO₂, whose shell is empty, and in LiCoO₂, whose cobalt has no moment, it is 6.5 eV where HSE06 gives 4.2.", "As the Fermi level rises through the gap, the defect's charge goes from +4 to +3, then +2, then +1, then 0. (+4/+3) is shallow: no deeper state of its electron was found, and a hydrogen-like model with a calculated band mass of 0.8 free-electron masses binds it by roughly 0.08 eV. (+3/+2) is shallow: no deeper state of its electron was found, and a hydrogen-like model with a calculated band mass of 0.8 free-electron masses binds it by roughly 0.045 eV. (+2/+1) is shallow: no supercell had that charge, and a hydrogen-like model with a calculated band mass of 0.8 free-electron masses binds it by roughly 0.02 eV. (+1/0) is shallow: no supercell had that charge, and a hydrogen-like model with a calculated band mass of 0.8 free-electron masses binds it by under 0.01 eV. No negative state was found to be stable in the gap.", "Counting from the valence-band top, the study from r²SCAN+rVV10's energies, in HSE06's gap of 1.3 eV, has (+4/+3) shallow, about 0.08 eV from the conduction-band bottom by a hydrogen-like model; (+3/+2) shallow, about 0.045 eV from the conduction-band bottom by a hydrogen-like model; (+2/+1) shallow, about 0.02 eV from the conduction-band bottom by a hydrogen-like model; (+1/0) shallow, under 0.01 eV from the conduction-band bottom by a hydrogen-like model.", "At a charge of +4, it has 6 S at 2.49 to 2.56 Å.", "At a charge of +3, DD-RSH-CAM leaves a force of 0.9 eV/Å, net of any in the perfect cell, on an atom of a localised state that misses being stable by 0.38 eV, so that state might gain up to some tenths of an eV by relaxing.", "Where Hf has a partly filled d or f shell, its levels are less sure, since its structures and spins come from semilocal functionals, and a hybrid too can misplace such a shell. No run was made at a charge of +1 and 0, so a deeper state there isn't ruled out. No run was made at a negative charge, since the search stops where PBEsol shows no level of the defect's own for more electrons, so such a state isn't ruled out.", "The remaining notes are on the crystal's structure and ground state.", "At its size, the gap in r²SCAN+rVV10 is typically 20 to 40% too narrow, by our tests, and can be under half the real one."], "on_the_method": {"known_error": "This sort of defect wasn't checked systematically, but donors' levels deeper than 0.1 eV were 0.4 eV from measured ones on average, and anion vacancies' 0.2 eV."}}, "run_times": {"this_property": ["Our DFT code, r²SCAN DFPT permittivity and Born charges with their ground state (9 atoms, 225 k-points, further k-points of its own for the field's response): 39 s on 16 vCPUs (AMD EPYC).", "Our DFT code, RPA@r²SCAN dielectric matrix at one q-point with its ground state (9 atoms, 3 k-points, 803 empty bands, 150 eV screening cutoff): 11 s on 16 vCPUs (AMD EPYC).", "Our DFT code, DD-RSH-CAM single point (9 atoms, 96 k-points): 64 min on 16 vCPUs (Intel Xeon).", "Our DFT code, DD-RSH-CAM's screened stand-in single point with band energies (9 atoms, 96 k-points, bands at 8 k-points): 2.5 h on 16 vCPUs (Intel Xeon).", "Our DFT code, r²SCAN single point, 2 runs (9 atoms): 7 s (60 k-points) and 16 s (225 k-points) on 4 vCPUs (AMD EPYC).", "Our DFT code, r²SCAN single point with band energies (9 atoms, 120 k-points, bands at 206 k-points): 10 s on 16 vCPUs (AMD EPYC).", "Our DFT code, r²SCAN single point with band energies (9 atoms, 120 k-points, bands at 52 k-points): 15 s on 4 vCPUs (AMD EPYC).", "Our DFT code, HSE06 single point with band energies (9 atoms, 96 k-points, bands at 8 k-points): 60 min on 16 vCPUs (AMD EPYC).", "Our DFT code, r²SCAN single point with band energies (9 atoms, 135 k-points, bands at 4 k-points): 9 s on 4 vCPUs (AMD EPYC).", "Our DFT code, r²SCAN DFPT Γ-point phonons, permittivity and Born charges with their ground state (9 atoms, 225 k-points, further k-points of its own for the field's response): 67 s on 16 vCPUs (AMD EPYC).", "Our DFT code, r²SCAN DFPT Γ-point phonons with their ground state (9 atoms, 960 k-points): 1.7 min on 16 vCPUs (AMD EPYC).", "pydefect, finite-size charge corrections, 18 runs: 2 to 5 s each on 4 vCPUs, summing to 48 s.", "Its runs, timed or not, include those on the perfect crystal, and the semilocal search for the defect's structures."]}}